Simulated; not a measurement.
{"formula": "Sr6HfO8", "space_group": "Fm-3m", "property": "elastic stiffness", "method": {"name": "r²SCAN, from the stresses under strains of about 1% with the atoms relaxed, at 0 K", "program": "dft", "known_error": "In our tests of r²SCAN on semiconductors and insulators without moments, the bulk modulus was typically 6% from the measured one (167 crystals), and the shear modulus 4%, mostly too high (57)."}, "notes": ["The constants are the independent ones, in Voigt's notation.", "The first three moduli are a polycrystal's, as Hill's means of Reuss's and Voigt's bounds, and they give the sound speeds and the Debye temperature. The hydrostatic bulk modulus is a single crystal's, in the limit of zero pressure. The minimum conductivity is Cahill's estimate of what vibrations alone would carry in the same solid fully disordered, at high temperature, and isn't the crystal's.", "An elastically stable crystal can still have unstable vibrations.", "The values leave out spin–orbit coupling.", "The remaining notes are on the crystal's structure and ground state.", "The gap in r²SCAN is typically 20 to 30% too narrow, by our tests."], "values": {"bulk_modulus_GPa": 93.7, "shear_modulus_GPa": 59.1, "young_modulus_GPa": 146, "poisson_ratio": 0.24, "elastically_stable": true, "elastic_constants_GPa": {"C11": 177, "C12": 52.1, "C44": 57.0}, "density_g_per_cm3": 5.31, "hydrostatic_bulk_modulus_GPa": 93.7, "bulk_modulus_bounds_GPa": [93.7, 93.7], "shear_modulus_bounds_GPa": [59.0, 59.1], "universal_anisotropy_index": 0.01, "bulk_over_shear_modulus": 1.59, "young_moduli_along_x_y_z_GPa": [153, 153, 153], "linear_compressibilities_along_x_y_z_per_TPa": [3.56, 3.56, 3.56], "longitudinal_sound_speed_km_per_s": 5.7, "transverse_sound_speed_km_per_s": 3.33, "mean_sound_speed_km_per_s": 3.7, "debye_temperature_K": 425, "minimum_lattice_thermal_conductivity_W_per_m_K": 1.0}, "structure": {"cell": {"a": 10.133}, "sites": [["Sr", "24d", 0, 0.25, 0.25], ["Hf", "4a", 0, 0, 0], ["O", "8c", 0.25, 0.25, 0.25], ["O", "24e", 0.2098, 0, 0]], "relaxed_in": "r²SCAN", "starting_structure": "a calculated one, made by putting other elements into a structure from the Materials Project or the Crystallography Open Database and relaxing it with the learned potential PET-OMat"}, "ground_state": {"method": "r²SCAN", "program": "dft", "energy_above_hull_meV_per_atom": 24, "magnetic_order": "none"}, "run_times": {"this_property": ["r²SCAN relaxation in a fixed cell for the elastic constants, 2 runs (15 atoms, 4×4×4 k-mesh): 13 s (5 steps) and 14 s (4 steps) on 16 vCPUs (AMD EPYC).", "r²SCAN relaxation in a fixed cell for the elastic constants (15 atoms, 4×4×4 k-mesh, 2 steps): 25 s on 4 vCPUs (Intel Xeon).", "Together these used 8.9 vCPU-minutes."]}}